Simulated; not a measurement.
{"formula": "LiGdO2", "space_group": "P2_1/c", "property": "magnetic ground state among collinear orders", "method": {"name": "r²SCAN", "program": "dft", "known_error": "On compounds whose moments are Gd's in our tests, it told rightly whether a magnet has a net moment or is an antiferromagnet in 74 of 88, and gave a net moment to 14 of the 68 antiferromagnets. Its competing phases and elements may have used any of our builds. Put on one zero, their energies agreed within 0.13 meV per atom in nine of ten, but about one magnetic run in fifty ended in another state."}, "notes": ["The moments are spins alone, and a site's is that within a sphere whose radius is about 0.4 of its atom's shortest bond.", "The gap in r²SCAN is typically 20 to 30% too narrow, by our tests."], "caution": "Some of these results are doubtful; see the notes after them.", "structure": {"cell": {"a": 6.364, "b": 6.094, "c": 6.505, "beta": 120.42}, "sites": [["Li", "4e", 0.1927, 0.1638, 0.4118], ["Gd", "4e", 0.2737, 0.6343, 0.5322], ["O", "4e", 0.0521, 0.6046, 0.7367], ["O", "4e", 0.476, 0.1867, 0.1289]], "relaxed_in": "r²SCAN", "starting_structure": "a calculated one from the Open Quantum Materials Database"}, "values": {"magnetic_order": "antiferromagnetic", "kind_of_order_is_decided_in_this_method": true, "net_moment_μB_per_formula_unit": 0.0, "site_moments_μB": {"Gd": [6.83, -6.83]}, "list_of_orders": [{"order": "the ground state's order (spins opposed in all of the Gd–Gd pairs at 3.52 Å, all at 3.54 Å, all at 3.68 Å, none at 4.16 Å and none at 4.68 Å)", "energy_meV_per_magnetic_atom": -5.2}, {"order": "spins opposed in all of the Gd–Gd pairs at 3.52 Å, all at 3.54 Å, none at 3.68 Å, none at 4.16 Å and all at 4.68 Å", "energy_meV_per_magnetic_atom": -4.7}, {"order": "spins opposed in all of the Gd–Gd pairs at 3.52 Å, half at 3.54 Å, all at 3.68 Å, half at 4.16 Å and half at 4.68 Å", "energy_meV_per_magnetic_atom": -4.6}, {"order": "spins opposed in none of the Gd–Gd pairs at 3.52 Å, all at 3.54 Å, all at 3.68 Å, all at 4.16 Å and none at 4.68 Å", "energy_meV_per_magnetic_atom": -4.6}, {"order": "parallel spins", "energy_meV_per_magnetic_atom": 0}]}, "ground_state": {"method": "r²SCAN", "program": "dft", "energy_above_hull_meV_per_atom": 11}, "notes_on_the_results": {"notes": ["By their coarse meshes of k-points, the list's energies can be several meV off.", "The crystal lies 11 meV per atom above another structure of this formula, one from the Materials Project in space group Pnma.", "Spins are opposed in all of the Gd–Gd pairs at 3.52 Å and in all at 3.54 Å. The spins form alternating (1 0 −1) layers, 2.8 Å apart. The pairs that O bridges at over 140° are Gd–O–Gd at 4.68 Å (161°), all parallel.", "This is the lowest state found from 13 collinear starts. The list's distances and energies, per Gd, are from rougher runs with fewer k-points, on the structure relaxed from parallel spins. With the full k-points, and relaxed only where that promised a gain, this state lies 5.2 meV per Gd below parallel spins. Relaxing this order promised next to no gain, so its structure is the one to which the parallel start relaxed. The list leaves out further states, from −4.1 up."]}}